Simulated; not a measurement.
{"formula": "Fe2Al3Si", "space_group": "Fd-3m", "property": "phonon-limited electrical resistivity", "method": {"name": "An attempt at harmonic phonons and their coupling to each spin's electrons by linear response in PBEsol, without spin–orbit coupling", "program": "dft", "known_error": "It leaves out magnons and disorder of the spins, and in our tests it gave 0.24 to 0.79 times the measured resistivities of seven magnets that are ordered at 300 K, and Fe's current a polarisation of 21%, against 77% measured in a film (arXiv:2412.20531)."}, "notes": ["It's in PBEsol since the DFT code's linear response in r²SCAN doesn't take magnets.", "The remaining notes are on the crystal's structure and ground state.", "r²SCAN puts the magnetic metals Cr, Fe and Co too low in energy beside many of their compounds, so one that has been made can seem unstable, most of all where that element is among its competing phases.", "r²SCAN can give a metal moments that are too large, or that the real one lacks, and can choose the wrong order."], "values": {"resistivity_300K_microohm_cm": null}, "structure": {"origin_choice": 2, "cell": {"a": 10.727}, "sites": [["Fe", "32e", 0.2148, 0.2148, 0.2148], ["Al", "48f", 0.4232, 0.125, 0.125], ["Si", "16c", 0, 0, 0]], "relaxed_in": "r²SCAN", "starting_structure": "a calculated one from the Materials Project"}, "ground_state": {"method": "r²SCAN", "program": "dft", "energy_above_hull_meV_per_atom": 8, "magnetic_order": "antiferromagnetic"}, "notes_on_the_results": {"notes": ["No value is given. PBEsol loses its moments, so the response would be of another state than the ground state's. Either state may be the real one."]}, "run_times": {"this_property": ["PBEsol single point, 2 runs (24 atoms): 12 s (3×3×3 k-mesh, spin-polarised) and 16 s (7×7×7 k-mesh) on 4 vCPUs (AMD EPYC).", "PBEsol single point (24 atoms, 7×7×7 k-mesh, spin-polarised): 15 s on 16 vCPUs (AMD EPYC).", "PBEsol relaxation (24 atoms, 5×5×5 k-mesh, 6 steps): 16 s on 4 vCPUs (AMD EPYC).", "Together these used 6.9 vCPU-minutes."]}}